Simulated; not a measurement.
{"formula": "RbCr3S3", "space_group": "P6_3/m", "property": "magnetocrystalline anisotropy and orbital moments", "method": {"name": "r²SCAN with spin–orbit coupling, in the projected form, by second variation, without the spins' canting", "program": "dft", "known_error": "Our tests hardly cover such a crystal, and so don't give its error. r²SCAN has no unique form for spins that can tilt. On 60 random magnets with small cells, in the DFT code but with older PAW data and coarser k-meshes, the spin–orbit part in its multicollinear form, which we trust less, differed from the projected form's by a median of 21%, and had the other sign for 6."}, "notes": ["In the calculated order, spins are opposed in all of the Cr–Cr pairs at 2.78 Å and in none at 2.98 Å. The real crystal's pattern can be another.", "The anisotropy is for 0 K, and includes the dipolar energy. We haven't tested the orbital moments against measurements.", "The remaining notes are on the crystal's structure and ground state.", "r²SCAN can choose the wrong magnetic order, or give one to a crystal that really has none."], "caution": "Some of these results are doubtful; see the notes after them.", "structure": {"cell": {"a": 9.009, "c": 4.381}, "sites": [["Rb", "2c", "1/3", "2/3", 0.25], ["Cr", "6h", 0.0319, 0.2048, 0.25], ["S", "6h", 0.3292, 0.2765, 0.25]], "relaxed_in": "r²SCAN", "starting_structure": "a guess, made by putting other elements into another crystal's structure, and relaxing or resizing it with learned potentials"}, "values": {"anisotropy_constant_MJ_per_m3": -0.31, "anisotropy_energy_meV_per_magnetic_atom": -0.098, "easy_plane_at_right_angles_to": "c", "direction_is_clear_of_the_known_error": null, "orbital_moments_μB": {"spins along c": {"Cr": -0.012}, "spins along a": {"Cr": -0.01}}}, "ground_state": {"method": "r²SCAN", "program": "dft", "energy_above_hull_meV_per_atom": 0, "magnetic_order": "antiferromagnetic"}, "notes_on_the_results": {"notes": ["These values may be far off, even in sign, since it is an insulator whose Cr has 4 of one spin's d orbitals, and none of the other's, over 80% full.", "Spin–orbit coupling is added to the collinear state by second variation. In r²SCAN the spin moments within atomic spheres are Cr ±3.06 μB. Without spin–orbit coupling, and on a rough k-mesh, the gap is about 1.0 eV.", "The spins come out lying in the plane at right angles to c. Along c they cost 0.098 meV per magnetic atom more, so K = −0.306 MJ/m³, to within about 0.001 from the k-points and their smearing. In our tests on insulators semilocal functionals have missed by as much as this K, so which direction is easiest is in some doubt.", "In meV per magnetic atom, the energy along a less that along c is made of −0.017 from spin–orbit coupling in second variation and −0.081 from the dipolar fields between the atoms (without a sample's shape). Half the change in each element's spin–orbit energy is Rb +0.003, Cr −0.007, S −0.012. That splits what two elements cause together equally between them, and would add up to the first part if second order were exact.", "Orbital moments are means over a site's atoms, projected on orthogonalised (Löwdin) atomic orbitals, in second variation, and positive where parallel to the atom's spin.", "The dipolar part is summed over the spin density of the run without spin–orbit coupling. It leaves out each atom's field on itself, taking an atom to be all the points that lie nearest to it. With touching spheres as the atoms, it would be −0.089 meV per magnetic atom, in place of −0.081.", "In its projected form, r²SCAN sees the spin density only along the direction that is being tested, so a tilt of the spins away from that direction has no exchange field. Symmetry lets the spins cant when they lie along some of these directions. The projected form leaves out the energy of that canting, which can exceed the whole anisotropy, and reverse its sign. Second variation in the multicollinear form, which includes canting but can also give an ion a false anisotropy, above all one of spin ½, would make the whole energy along a less that along c −0.113 meV per magnetic atom, in place of −0.098.", "The finest k-mesh has 432 points, with a smearing of 0.05 eV. The directions are compared by their free energies at that smearing. The PAW data and the cutoff, of 528 eV, are the defaults of the DFT code.", "The remaining notes are on the crystal's structure and ground state.", "Without a U, the gap in r²SCAN of a compound with moments on an open d shell can be several times too narrow."]}, "run_times": {"this_property": ["r²SCAN single point (14 atoms, 54 k-points, spin-polarised): 26 s on 4 vCPUs (Intel Xeon).", "NumPy and SciPy, dipolar sum over the spin density: 12 s on 4 vCPUs (Intel Xeon).", "r²SCAN single point with force-theorem magnetic anisotropy, continued from the converged state, 2 runs (14 atoms, 54 k-points, 432-point k-mesh for the non-self-consistent bands, spin-polarised): 2.2 to 2.8 min each on 4 vCPUs (Intel Xeon).", "Together these used 23 vCPU-minutes."]}}